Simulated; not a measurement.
{"formula": "Lu2Ti2O7", "space_group": "C2/m", "property": "band gap", "method": {"name": "HSE06, without phonons or spin–orbit coupling, but for the values that name the coupling", "program": "dft"}, "notes": ["HSE06's band edges were sought on its k-mesh, at points where the ground state's bands lie at or near their edges, and where its own levels pointed to a narrower gap. So a place that symmetry doesn't fix is usually taken from those bands, and is only rough.", "The change that spin–orbit coupling makes to the gap is from HSE06 made self-consistent with it.", "Coordinates of k are in the reciprocal axes of the conventional cell."], "values": {"band_gap_eV": 5.55, "gap_type": "indirect", "valence_top_at": "zone-boundary point k = (0, 1, 0.5)", "conduction_bottom_at": "near k = (0.39, 0, −0.17)", "least_direct_gap_eV": 5.6, "least_direct_gap_at": "zone-boundary point k = (0, 1, 0)", "band_gap_with_spin_orbit_eV": 5.54, "least_direct_gap_with_spin_orbit_eV": 5.58}, "structure": {"cell": {"a": 6.604, "b": 9.221, "c": 5.217, "beta": 100.91}, "sites": [["Lu", "4g", 0, 0.3115, 0], ["Ti", "4i", 0.2488, 0, 0.3995], ["O", "2c", 0, 0, 0.5], ["O", "4i", 0.4271, 0, 0.7246], ["O", "8j", 0.2315, 0.1658, 0.2053]], "relaxed_in": "r²SCAN", "starting_structure": "a calculated one from the Alexandria database"}, "ground_state": {"method": "r²SCAN", "program": "dft", "energy_above_hull_meV_per_atom": 21, "band_gap_eV": 4.13, "magnetic_order": "none"}, "notes_on_the_results": {"notes": ["The remaining notes are on the crystal's structure and ground state.", "The crystal lies 21 meV per atom above another structure of this formula, one built by analogy with a form of Tb₂Ti₂O₇, in space group P2_1."], "on_the_method": {"known_error": "In our tests on 35 oxides of early transition metals to which it gave over 4 eV, HSE06's gap was always wider than the measured one, mostly an edge of absorption, by 1.0 eV on average."}}, "run_times": {"this_property": ["HSE06 single point with band energies (11 atoms, 36 k-points, bands at 8 k-points): 15 s on 16 vCPUs (AMD EPYC).", "r²SCAN+SOC single point with band energies (11 atoms, 48 k-points, with a search for the band edges over many further k-points): 11 s on 16 vCPUs (AMD EPYC).", "HSE06+SOC single point with band energies (11 atoms, 36 k-points, bands at 3 k-points): 1.8 min on 16 vCPUs (AMD EPYC).", "Together these used 36 vCPU-minutes."]}}